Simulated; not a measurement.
{"property": "core-level binding energies and their shifts (XPS)", "surface": "hydroxylated monoclinic HfO₂(-111), with 2.3 terminal OH and 2.3 bridging OH per nm²", "species": "aniline (aniline), adsorbed whole. Its N is bonded to 1 Hf of the surface. It donates 1 hydrogen bond. Within the slab 1 Hf–O bond formed.", "structure_from": "r²SCAN+rVV10 in our DFT code relaxed it, after a search with a learned potential. It's the lowest structure found in which the adsorbate stays whole, and its reactions, which may lead lower, weren't searched for. In that functional it lies at -1.69 eV from the clean slab and the free adsorbate.", "series": ["Core levels after adsorption of ammonia and the primary amines, RNH2, on hydroxylated monoclinic HfO₂(-111), with 2.3 terminal OH and 2.3 bridging OH per nm², changing the group R", "Core levels after adsorption of substituted benzenes on hydroxylated monoclinic HfO₂(-111), with 2.3 terminal OH and 2.3 bridging OH per nm², changing the substituent", "Core levels after adsorption of aniline on hydroxylated crystalline oxides, changing the oxide", "Core levels after adsorption of aniline on hydroxylated HfO₂, changing its form and face", "Core levels after adsorption of aniline on the metals, nitrides and oxides that meet in selective deposition, changing the surface", "Core levels after adsorption of aniline on monoclinic HfO₂(-111), changing how the surface is ended"], "slab": "The slab was cut from the bulk crystal, with 3 trilayers, of which the lowest is held. Water was split on it, at places that were sought with the learned potential PET-MAD and ranked in r²SCAN+rVV10. Its back has the same ending, which is held too. Here its cell has 19 H, 78 O, 36 Hf, N and 6 C in all, on 1.31 nm², which makes 0.76 of the added species per nm². A terminal OH can lean over to bridge two Hf at almost no change of energy, so an adsorbate can move it. On the like face of ZrO₂ every OH is bridging.", "definition": "A binding energy is the energy that takes one electron out of that atom's core shell, with the other electrons relaxed and the nuclei held, as in the main line of an X-ray photoelectron spectrum (XPS). It counts from the clean face's vacuum level, with the substrate's own lines held where they are on the clean face, as spectra are aligned in practice. A measured spectrum counts from the sample's Fermi level, and so lies several eV lower, so it's the distances between the lines here, the substrate's included, that compare with one. A shift is this line less the other, so that a positive one is a higher binding energy. Its initial-state part is the change in the depth of the shell's Kohn–Sham level without a hole, and its final-state part is the rest, which is negative where the hole is better screened. Satellites, multiplets and vibrations are left out.", "method": "Plane-wave PAW DFT in VASP 6.6.1, in r²SCAN, HSE06 and PBEsol, all on that one structure, with a cutoff of 450 eV, real-space projectors, Gaussian smearing of 0.05 eV, the Γ point, and the Coulomb kernel cut off across the vacuum. The PAW files are H, O, Hf_sv_GW, N_GW and C. Each energy is the difference of two self-consistent total energies, with and without the hole (ΔSCF). The hole is spherical and has no spin, and the rest of the core is frozen. The runs have no spin. The electron leaves the slab. Our own classical correction turns the thin slab, with a hole in every cell, into a thick solid with one hole. It treats the hole as a charge in a layered dielectric (after Komsa and Pasquarello, Phys. Rev. Lett. 110, 095505, 2013), whose permittivity is the slab's own answer to a field in r²SCAN. With a hole the bands' fillings are held, with few or no empty bands, so VASP's warnings of too few bands and of their order are expected. The energy is minimised until a step gains under 3 meV, or for at most 16 steps (twice, if those still gain over 30), in PBEsol from the ground state's orbitals, and then in each other functional from the last one's. That aims at the state which grows out of the ground state, though where the hole pulls an empty level down, electrons can drift into it. Charges are Bader's, from critic2, and count the hole's own. They're only a rough guide to a shift, since a hole makes its atom's basin swell, and the border between two atoms of one element moves easily. So a species' gain of Bader electrons overstates what the hole draws from the slab, most of all where its atom is bonded to the surface. A bond here is a distance within about 0.4 Å of the sum of two covalent radii.", "scale": "The calculation gives only differences, so each functional is made to match one measured line of each element, which no shift depends on: N 1s at 405.52 eV in NH3 gas (as given by Jana and Herbert, 2023); C 1s at 290.84 eV in CH4 gas (as given by Wang and Chong, 2025); Hf 4f7/2 at 14.2 eV from the Fermi level in hafnium (as given by the X-Ray Data Booklet), with HSE06 made to match r²SCAN on HfCl4 gas instead; O 1s at 539.9 eV in H2O gas (as given by Ozaki et al., 2016). ", "known_errors": "Our lab check was on OH, water and small molecules on oxides, half of them on TiO₂. r²SCAN missed 14 measured shifts between two lines of one element in one sample by 0.30 eV on average, or 11% of their mean size (HSE06 by 0.31 eV and PBEsol by 0.29 eV), and by 1.1 at most, and had the right sign in 14 of the 14 of 0.2 eV or more. It missed 4 distances between lines of unlike elements by 0.34 eV on average, or 0.16% (HSE06 by 0.26 eV and PBEsol by 0.53 eV), and by 0.5 at most. That met our own marks. It had no case like this one, with such a species on this sort of substrate, so these values' errors may be larger. A transition metal's own line in a compound is less sure: r²SCAN missed 6 measured shifts of Ti, Cr, Fe and Co between gases by 0.45 eV on average, or 18% (HSE06 by 0.30 eV). The scale of Hf is set in a metallic crystal, and carries over to other materials less well. On such scales r²SCAN's binding energies of gases were off from measurements by -0.1 to +0.1 eV for Sn, -1.2 to -0.3 eV for Ti, -1.1 to -0.3 eV for Cr, +0.3 to +0.4 eV for Fe and +0.2 to +0.9 eV for Co (at most 0.3%), and no other element was tested. A distance between such a line and another element's has that error too, and shifts between like compounds should be surer. On the molecules by which we chose the PAW files, r²SCAN's shifts differed on average from those of all-electron PySCF, whose whole core relaxes, by 0.04 eV for N (1%; 8 molecules; 0.02 eV in the final-state part alone), 0.05 eV for C (1%; 10 molecules; 0.03 eV in the final-state part alone), 0.04 eV for Hf (2%; 3 molecules; 0.25 eV in the final-state part alone) and 0.03 eV for O (2%; 8 molecules; 0.05 eV in the final-state part alone). In tests on a few insulators and semiconductors, a line moved by 0.03 eV on average and 0.16 at most with the holes twice as far apart, at the same coverage (21 holes, in PBEsol); by 0.03 eV on average and 0.10 at most with a thicker slab (9 holes, in PBEsol); by 0.01 eV on average and 0.08 at most with a finer k-mesh (15 holes, in PBEsol); by 0.03 eV on average and 0.13 at most with a cutoff of 600 eV and exact projectors (9 holes, in r²SCAN). Between our thin slabs of one compound, the distance of the substrate's own lines from each other varies by up to about 0.4 eV (0.7 in SrTiO₃). No shift of a surface species from a free molecule was checked against measurements, and such a one also has the error of the face's vacuum level. The lines are for this coverage, and include the field of the species in the other cells. In three PBEsol tests outside metals, a quarter of the coverage moved a line by 0.14 to 0.37 eV, or 14 to 27% of the species' change to the vacuum level. A line also depends on its structure: bonds 0.02 Å shorter moved one molecule's Hf 4f by 0.22 eV.", "substrate": {"about": "Its own lines are of a hole on one atom near the clean slab's middle, which is only 5 Å under its outermost atoms, moved by their initial-state shifts to the mean of that element's atoms there.", "binding_energy_eV": {"Hf 4f7/2": {"r²SCAN": 21.33, "HSE06": 21.31, "PBEsol": 20.97}, "O 1s": {"r²SCAN": 535.2, "HSE06": 535.2, "PBEsol": 535.35}}, "standard_deviation_of_those_atoms'_levels_in_r²SCAN_eV": {"Hf": 0.05, "O": 0.21}, "electronic_permittivity_in_the_slab's_middle_in_r²SCAN": 4.5, "change_of_the_vacuum_level_from_the_clean_face's_in_r²SCAN_eV": -0.56}, "lines": [{"line": "N 1s", "atom": "N1", "which_is": "N in aniline, bonded to 2 H and C, and to Hf of the surface", "atoms_like_it_with_itself": 1, "bond_lengths_ang": {"H": [1.02, 1.03], "C": [1.42], "surface Hf": [2.41]}, "hydrogen_bonds": ["donated to O, 1.93 Å from the H"], "height_over_the_clean_face's_outermost_heavy_atom_ang": 0.5, "binding_energy_eV": {"r²SCAN": 404.83, "HSE06": 404.88, "PBEsol": 404.79}, "shifts": [{"from": "free aniline's N bonded to 2 H and C", "eV": {"r²SCAN": -0.45, "HSE06": -0.4, "PBEsol": -0.52}, "initial-state_part_in_r²SCAN_eV": 0.98, "final-state_part_in_r²SCAN_eV": -1.43}], "in_r²SCAN": {"bader_charge_without_and_with_the_hole_e": [-1.36, -1.33], "species'_gain_of_bader_electrons_with_the_hole": 0.16, "correction_for_the_hole's_images_already_included_eV": 2.67}}, {"line": "C 1s", "atom": "C2", "which_is": "C in aniline, bonded to 2 C and N", "atoms_like_it_with_itself": 1, "bond_lengths_ang": {"C": [1.39, 1.4], "N": [1.42]}, "height_over_the_clean_face's_outermost_heavy_atom_ang": 1.3, "binding_energy_eV": {"r²SCAN": 291.09, "HSE06": 291.18, "PBEsol": 291.09}, "shifts": [{"from": "free aniline's C bonded to N and 2 C", "eV": {"r²SCAN": -0.25, "HSE06": -0.23, "PBEsol": -0.31}, "initial-state_part_in_r²SCAN_eV": 0.89, "final-state_part_in_r²SCAN_eV": -1.14}], "in_r²SCAN": {"bader_charge_without_and_with_the_hole_e": [0.29, -0.86], "species'_gain_of_bader_electrons_with_the_hole": 0.11, "correction_for_the_hole's_images_already_included_eV": 2.84}}, {"line": "C 1s", "atom": "C3", "which_is": "C in aniline, bonded to H and 2 C", "atoms_like_it_with_itself": 5, "bond_lengths_ang": {"H": [1.09], "C": [1.39, 1.39]}, "height_over_the_clean_face's_outermost_heavy_atom_ang": 1.9, "binding_energy_eV": {"r²SCAN": 289.86, "HSE06": 289.94, "PBEsol": 289.87}, "shifts": [{"from": "free aniline's C bonded to H and 2 C (the one at 289.86 eV in r²SCAN, 1.39 and 1.40 Å from its heavy neighbours)", "eV": {"r²SCAN": 0.0, "HSE06": 0.03, "PBEsol": -0.09}, "initial-state_part_in_r²SCAN_eV": 1.01, "final-state_part_in_r²SCAN_eV": -1.01}], "in_r²SCAN": {"bader_charge_without_and_with_the_hole_e": [-0.01, -1.24], "species'_gain_of_bader_electrons_with_the_hole": 0.1, "range_of_the_like_atoms'_initial-state_shifts_from_this_one_eV": [-0.09, 0.13], "correction_for_the_hole's_images_already_included_eV": 2.85}}, {"line": "Hf 4f7/2", "atom": "Hf4", "which_is": "surface Hf bonded to 6 O, and to N of the species", "atoms_like_it_with_itself": 1, "bond_lengths_ang": {"O": [2.03, 2.04, 2.13, 2.13, 2.14, 2.28], "species N": [2.41]}, "height_over_the_clean_face's_outermost_heavy_atom_ang": -1.9, "binding_energy_eV": {"r²SCAN": 21.03, "HSE06": 21.0, "PBEsol": 20.69}, "shifts": [{"from": "the substrate's own line", "eV": {"r²SCAN": -0.29, "HSE06": -0.3, "PBEsol": -0.28}, "initial-state_part_in_r²SCAN_eV": -0.32, "final-state_part_in_r²SCAN_eV": 0.03}], "in_r²SCAN": {"bader_charge_without_and_with_the_hole_e": [2.63, 2.77], "correction_for_the_hole's_images_already_included_eV": 2.36}}, {"line": "O 1s", "atom": "O5", "which_is": "surface O bonded to H and 2 Hf", "atoms_like_it_with_itself": 1, "bond_lengths_ang": {"H": [0.96], "Hf": [2.21, 2.31]}, "height_over_the_clean_face's_outermost_heavy_atom_ang": -0.3, "binding_energy_eV": {"r²SCAN": 536.37, "HSE06": 536.36, "PBEsol": 536.4}, "shifts": [{"from": "the substrate's own line", "eV": {"r²SCAN": 1.16, "HSE06": 1.16, "PBEsol": 1.05}, "initial-state_part_in_r²SCAN_eV": 0.25, "final-state_part_in_r²SCAN_eV": 0.91}], "in_r²SCAN": {"bader_charge_without_and_with_the_hole_e": [-1.3, -0.89], "correction_for_the_hole's_images_already_included_eV": 2.47}}, {"line": "Hf 4f7/2", "atom": "Hf6", "which_is": "surface Hf bonded to 7 O", "atoms_like_it_with_itself": 1, "bond_lengths_ang": {"O": "2.09 to 2.31"}, "height_over_the_clean_face's_outermost_heavy_atom_ang": -1.6, "binding_energy_eV": {"r²SCAN": 21.63, "HSE06": 21.63, "PBEsol": 21.26}, "shifts": [{"from": "the substrate's own line", "eV": {"r²SCAN": 0.3, "HSE06": 0.32, "PBEsol": 0.29}, "initial-state_part_in_r²SCAN_eV": 0.18, "final-state_part_in_r²SCAN_eV": 0.12}], "in_r²SCAN": {"bader_charge_without_and_with_the_hole_e": [2.68, 2.82], "correction_for_the_hole's_images_already_included_eV": 2.34}}], "agreement_of_the_functionals": {"shifts_whose_sign_they_agree_on": 5, "shifts_whose_sign_they_disagree_on": 0, "other_shifts_within_0.1_eV_of_zero_in_one_or_more": 1, "their_mean_span": "0.08 eV, or 20% of the shifts' mean size"}, "clean_face's_top_atoms'_binding_energies_in_r²SCAN_eV": ["O bonded to H and Hf, 0.0 Å deep: 535.96", "Hf bonded to 7 O, 1.9 Å deep: 21.28", "Hf bonded to 7 O, 2.2 Å deep: 21.59", "O bonded to H and 2 Hf, 0.6 Å deep: 536.22", "O bonded to 3 Hf, 1.3 Å deep: 534.75", "O bonded to 3 Hf, 1.2 Å deep: 535.15", "Hf bonded to 6 O, 1.9 Å deep: 21.52", "O bonded to 4 Hf, 2.8 Å deep: 535.51", "O bonded to 3 Hf, 2.0 Å deep: 534.75", "O bonded to 3 Hf, 1.7 Å deep: 535.11", "O bonded to 3 Hf, 3.2 Å deep: 535.19"], "structure": {"about": "In Å, with z along the outward normal. The atoms with lines are numbered, and the rest of the species and the slab's nearest atoms follow.", "cell_ang": [[11.87, 0.0, 0.0], [-4.945, 11.033, 0.0], [0.0, 0.0, 25.0]], "atoms": ["N1 0.00 0.00 0.00", "C2 -1.09 -0.31 0.85", "C3 -1.22 -1.59 1.38", "Hf4 -0.58 -0.09 -2.34", "O5 -2.05 3.50 -0.76", "Hf6 -0.18 3.91 -2.04", "C -2.09 0.64 1.07", "C -3.22 0.29 1.79", "C -3.37 -1.00 2.30", "C -2.36 -1.93 2.09", "H 0.80 -0.64 0.10", "H 0.32 0.96 0.07", "H -1.98 1.65 0.66", "H -3.99 1.04 1.97", "H -4.26 -1.27 2.85", "H -2.46 -2.93 2.49", "H -0.43 -2.32 1.22", "H -2.49 4.26 -0.36", "O 2.26 -1.78 -0.45", "O -0.54 -0.32 -4.36", "O -0.97 1.89 -2.07", "O 1.16 5.49 -2.37", "O 0.92 3.04 -3.60", "O -1.80 4.04 -3.38", "O 0.56 -1.90 -2.42", "O -1.83 -1.68 -1.66", "O 1.47 0.52 -2.30", "O 1.56 3.09 -1.05", "Hf -2.98 2.46 -2.48", "O -1.16 5.88 -1.64", "O -2.68 0.38 -3.07", "H -4.17 -0.29 -0.37", "H 3.08 -1.83 0.04", "H 2.08 3.82 -0.65", "O -4.17 4.26 -2.39", "H -3.46 7.53 -0.72", "Hf 2.54 -1.30 -2.45", "Hf -2.91 5.83 -2.76", "O -3.97 6.78 -1.10", "Hf -2.29 0.52 -5.18", "Hf -3.58 -1.59 -2.72"]}, "run_times": ["the ground state of a slab in VASP, in PBEsol and then r²SCAN and then HSE06, with its answer to a field (140 atoms): 3,555 s on 16 vCPUs (AMD EPYC).", "a core hole of a slab in VASP, in PBEsol and then r²SCAN and then HSE06, 6 runs (140 atoms): 1,845 to 3,217 s each on 16 vCPUs (AMD EPYC, Intel Xeon)."]}